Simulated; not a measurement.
{"subject": "Diffusion of one Ni adatom on Ru(0001), with a full layer of H in fcc hollows", "series": ["Adatoms on Ru(0001), with a full layer of H in fcc hollows, in which the adatom changes"], "substrate": "The cell has Ru₆₄H₁₆ and one adatom, in 10.79 × 10.79 Å at 120°, and is 22.9 Å high. The slab was cut from the bulk crystal, with 4 atomic layers. The lowest 2 are held at the bulk's places. Its lattice constants are r²SCAN+rVV10's. The clean slab was relaxed in each semilocal method, also from one random shake, which found nothing lower by over 0.02 eV.", "method": {"r²SCAN+rVV10": "Plane-wave PAW in the DFT code, with a cutoff of 510 eV (the middle of a smooth one), 3 × 3 k-points centred on Γ, Gaussian smearing of 0.15 eV extrapolated to zero, and a dipole correction. Spin is collinear, with a free moment. Each site and saddle is converged to 0.03 eV/Å on DFT's own forces, and each saddle's DFT curvature along its path is negative or nearly zero, unless a doubt says otherwise. Forces had an SCF tolerance of 1e-6 eV an atom, which is looser than the default. Each energy had the default, and the program's search for lower electronic states.", "rev-vdW-DF2": "Converged in the same way in the same cell, with a cutoff of 510 eV. Its points began at r²SCAN+rVV10's, and it had no search of its own for other sites or paths.", "RPBE": "Converged in the same way in the same cell, with a cutoff of 510 eV. Its points began at r²SCAN+rVV10's, and it had no search of its own for other sites or paths.", "search": "The learned potential PET-OMat-S v1.0.0, corrected to this case's 13 r²SCAN+rVV10 points, proposed the structures. From 6 unlike places it found 2 sites and traced 3 paths between sites. Exchange with the surface's atoms isn't covered. Every energy here is DFT's, but which sites a saddle joins, and the stability of each point in other directions, rest on that corrected potential.", "left_out": "The energies have no zero-point or thermal part, and no spin–orbit coupling. The cell is neutral, and the surface has no defects but those named."}, "known_errors": ["Against 87 measured barriers on flat faces, mostly of metals, r²SCAN+rVV10's median error is 26% (0.08 eV), more often too high than too low, which misses our mark of 20%. Between cases that share an adatom or a substrate and differ by over 0.1 eV, it has the right order in 169 of 186 pairs, with a mean error of 47% of the mean difference. The measurements have errors too, and those of different laboratories sometimes differ severalfold. Only 9 of them aren't on metals (Ge(001), Si(001), TiO2(110), graphene), and there the median error is 31% (0.09 eV), or 26% in PBEsol.", "Against 26 measured adsorption energies of metal atoms, nearly all on metals, r²SCAN+rVV10's median error is 26% (0.53 eV; always guessing the measured median gives 15%), and it binds too strongly in 21. That misses our mark of 10%.", "A harder search from other starts, begun on another potential, was made for 19 random cases of this sort (4 slower ones, on the less symmetric faces above all, had not ended, and may do worse). It changed 1 of 18 barriers by over 0.03 eV (+0.12 eV), and 3 more had a value in only one of the searches. Rearranged structures are only met by chance, and it met one over 0.1 eV below the usual search's lowest in 4 of those cases. In one its lowest site was 0.1 eV (3%) lower.", "Thicker or wider slabs of this sort weren't tried with an adatom."], "meanings": "An adsorption energy is from the clean slab and the free atom, and is negative where the atom binds. A barrier for hopping is the highest saddle on the lowest route that was found from the adatom's lowest site to a copy of it, less that site's energy. A structure counts as rearranged, and not as a site, if an atom of the slab has left its place, or if the adatom lies over 2 Å below where it would touch the slab from above (by covalent radii). Hydrogen isn't counted in that height, and at a site the hydrogens may have turned, and one may have left its atom, by up to 4.2 Å.", "doubts": ["Some of these results are doubtful; see the notes after them."], "energies_eV": {"barrier for hopping, in the easiest direction": {"r²SCAN+rVV10": 0.398, "rev-vdW-DF2": 0.382, "RPBE": 0.362}, "adsorption energy": {"r²SCAN+rVV10": -3.277, "rev-vdW-DF2": -3.534, "RPBE": -2.833}}, "agreement_between_methods": ["The barrier for hopping spans 0.036 eV among these 3 methods, or 9% of their mean size.", "The adsorption energy spans 0.701 eV among these 3 methods, or 22% of their mean size.", "They agree on the sign of each energy that more than one of them gives."], "rates_per_second": {"about": "At 25, 100, 250 and 400 °C, for crossing one copy of that saddle from the site that its barrier counts from, by transition-state theory with no tunnelling or recrossing. Every method takes r²SCAN+rVV10's prefactors, which treat the adatom alone, on a held slab, as a quantum harmonic oscillator. The prefactors haven't been checked against measurements, and an error of 0.1 eV in a barrier changes a rate 49-fold at 25 °C and 5.6-fold at 400 °C.", "hopping, in the easiest direction": {"prefactor": "2.9e12, 2.9e12, 2.9e12, 2.9e12 (from vibrations of 4.2, 4.2 and 6.5 THz at the site, and 5.8 and 6.6 THz across the saddle)", "r²SCAN+rVV10": "5.5e5, 1.2e7, 4.3e8, 3.1e9", "rev-vdW-DF2": "1.0e6, 2.0e7, 6.2e8, 4.1e9", "RPBE": "2.2e6, 3.8e7, 9.6e8, 5.7e9", "fastest_over_slowest": "4.1, 3.1, 2.2, 1.9"}}, "routes_in_r²SCAN+rVV10": {"barrier for hopping, in the easiest direction": "Routes of this height span the whole plane. On the corrected potential one of them has 3 moves, of 0.7, 1.5 and 0.7 Å, and advances by (1.4, -2.3) Å."}, "sites_and_saddles_in_r²SCAN+rVV10": {"lowest site": {"nearest_neighbours_A": "3 H at 1.75, 3 Ru at 2.48", "height_over_the_clean_slab's_outermost_atom_A": 0.88, "most_displaced_atom_of_the_slab": "H, by 0.13 Å", "adatom's_Bader_charge_e": 0.28, "adatom's_Hirshfeld_moment_muB": 0.33, "cell's_moment_muB": 1.18, "change_in_the_work_function_eV": -0.49, "atoms_around_the_adatom_A": "Ni 0.00 0.00 0.00; H 1.37 0.79 -0.75; H 0.00 -1.58 -0.75; H -1.37 0.79 -0.75; Ru 0.00 1.57 -1.91; Ru 1.36 -0.79 -1.91; Ru -1.36 -0.79 -1.91; H 0.00 3.10 -0.87; H 2.69 -1.55 -0.88; H -2.69 -1.55 -0.88; Ru 2.70 1.56 -1.90; Ru -2.70 1.56 -1.90; Ru 0.00 -3.12 -1.90; Ru 0.00 0.00 -4.04"}, "saddle of the hop": {"energy_over_the_lowest_site_eV": 0.398, "nearest_neighbours_A": "1 H at 1.54, 1 Ru at 2.32, 1 H at 2.44, 1 H at 2.45, 1 Ru at 2.63, 1 Ru at 2.64", "height_over_the_clean_slab's_outermost_atom_A": 0.94, "most_displaced_atom_of_the_slab": "H, by 1.07 Å, with its neighbours 1 Ni at 1.54, 1 Ru at 1.93, 1 Ru at 1.94 Å", "adatom's_Bader_charge_e": 0.3, "adatom's_Hirshfeld_moment_muB": 0.65, "cell's_moment_muB": 1.47, "change_in_the_work_function_eV": -0.55, "adatom's_rough_share_of_the_motion_along_the_path": 0.87, "atoms_around_the_adatom_A": "Ni 0.00 0.00 0.00; H -1.26 -0.73 -0.52; Ru 0.96 0.55 -2.04; H 0.95 2.04 -0.93; H 2.25 -0.21 -0.93; Ru -1.73 0.52 -1.91; Ru -0.40 -1.77 -1.91; H -1.77 2.08 -0.92; H 0.92 -2.58 -0.92; H -3.16 -0.19 -0.95; H -1.74 -2.65 -0.95; Ru -0.40 2.87 -1.96; Ru 2.29 -1.79 -1.96; Ru -3.13 -1.81 -1.98; Ru 2.31 2.89 -1.98; Ru 3.66 0.54 -1.98"}, "other site 1": {"energy_over_the_lowest_site_eV": 0.027, "nearest_neighbours_A": "1 H at 1.62, 1 H at 2.01, 1 H at 2.04, 2 Ru at 2.36, 1 Ru at 2.80", "height_over_the_clean_slab's_outermost_atom_A": 0.78, "most_displaced_atom_of_the_slab": "H, by 1.06 Å, with its neighbours 1 Ni at 1.62, 1 Ru at 1.81 Å", "adatom's_Bader_charge_e": 0.32, "adatom's_Hirshfeld_moment_muB": 0.42, "cell's_moment_muB": 1.21, "change_in_the_work_function_eV": -0.38, "atoms_around_the_adatom_A": "Ni 0.00 0.00 0.00; H -0.01 -1.62 -0.03; H 1.27 1.41 -0.68; H -1.29 1.42 -0.69; Ru 1.40 -0.10 -1.89; Ru -1.41 -0.10 -1.89; Ru 0.00 2.19 -1.75; Ru -0.01 -2.35 -1.69; H 2.69 -0.88 -0.79; H -2.70 -0.88 -0.79; H 1.32 -3.22 -0.78; H -1.33 -3.22 -0.78; H 0.00 3.76 -0.78; Ru 2.70 2.25 -1.82; Ru -2.72 2.26 -1.82; Ru -0.01 0.69 -3.95; Ru 2.71 -2.45 -1.81; Ru -2.72 -2.45 -1.81"}}, "clean_surface": {"work_function_eV": {"r²SCAN+rVV10": 5.06, "rev-vdW-DF2": 5.17, "RPBE": 4.83}, "top_layer's_d_band_centre_from_the_Fermi_level_eV": {"r²SCAN+rVV10": {"Ru": -1.83}}}, "free_atom": {"moment_muB": {"r²SCAN+rVV10": 2.0, "rev-vdW-DF2": 2.0, "RPBE": 2.0}}, "notes_on_the_results": {"doubts": ["For the free atom, the program warned in rev-vdW-DF2 that it couldn't confirm the electronic state as the lowest."]}, "run_times": ["r²SCAN+rVV10 relaxation of a clean slab (80 atoms): 441 s on 16 vCPUs (AMD EPYC).", "search for sites and paths on the learned potential PET-OMat-S v1.0.0 (81 atoms): 63 s on 8 vCPUs (Intel Xeon).", "r²SCAN+rVV10 single points that steer the search in the DFT code, 3 runs (81 atoms): 308 to 504 s each on 16 vCPUs (AMD EPYC, Intel Xeon 6975P-C).", "search for sites and paths on the learned potential PET-OMat-S v1.0.0, corrected to the DFT points so far, 3 runs (81 atoms): 95 to 170 s each on 8 vCPUs (AMD EPYC, Intel Xeon).", "r²SCAN+rVV10 points that settle a minimum, and its search for lower states, in the DFT code, 2 runs (81 atoms): 944 to 2,365 s each on 16 vCPUs (Intel Xeon, Intel Xeon Platinum 8259CL).", "r²SCAN+rVV10 points that settle a saddle, and its search for lower states, in the DFT code (81 atoms): 843 s on 16 vCPUs (AMD EPYC).", "r²SCAN+rVV10 single point of a clean slab, with the search for lower states, in the DFT code (80 atoms): 426 s on 16 vCPUs (AMD EPYC).", "r²SCAN+rVV10 states of a free atom in the DFT code (1 atoms): 150 s on 8 vCPUs (AMD EPYC).", "r²SCAN+rVV10 single points for the adatom's vibrations in the DFT code, 2 runs (81 atoms): 928 to 1,685 s each on 16 vCPUs (Intel Xeon).", "rev-vdW-DF2 relaxation of a clean slab, 2 runs (80 atoms): 35 to 281 s each on 16 vCPUs (AMD EPYC).", "rev-vdW-DF2 single point of a clean slab, with the search for lower states, in the DFT code (80 atoms): 289 s on 16 vCPUs (AMD EPYC).", "rev-vdW-DF2 states of a free atom in the DFT code (1 atoms): 324 s on 8 vCPUs (AMD EPYC).", "rev-vdW-DF2 points that settle a minimum, and its search for lower states, in the DFT code, 2 runs (81 atoms): 314 to 452 s each on 16 vCPUs (AMD EPYC, Intel Xeon).", "rev-vdW-DF2 points that settle a saddle, and its search for lower states, in the DFT code (81 atoms): 415 s on 16 vCPUs (AMD EPYC).", "RPBE relaxation of a clean slab, 2 runs (80 atoms): 30 to 266 s each on 16 vCPUs (AMD EPYC).", "RPBE single point of a clean slab, with the search for lower states, in the DFT code (80 atoms): 233 s on 16 vCPUs (AMD EPYC).", "RPBE states of a free atom in the DFT code (1 atoms): 23 s on 8 vCPUs (AMD EPYC).", "RPBE points that settle a minimum, and its search for lower states, in the DFT code, 2 runs (81 atoms): 389 to 551 s each on 16 vCPUs (AMD EPYC, Intel Xeon).", "RPBE points that settle a saddle, and its search for lower states, in the DFT code (81 atoms): 713 s on 16 vCPUs (AMD EPYC)."]}